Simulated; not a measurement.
{"conductor": "NiSi (MnP type)", "space_group": "Pnma", "boundary": "(110) twin boundary", "disorientation_deg": 67, "guest": "Co in place of Ni", "series": ["The resistance that guests add to the (110) twin boundary of NiSi (MnP type)", "The resistance that Co adds to conductors' grain boundaries"], "method": "Landauer transmission at zero bias between two semi-infinite perfect crystals, from plane-wave PAW DFT in our DFT code, in r²SCAN, PBEsol and LAK (the meta-GGA of Lebeda, Aschebrock and Kümmel), all on one structure. The junction's potential comes from a slab of 138 atoms, with about 15 Å or more of each crystal, k-points that span 38 Å or more, a Gaussian smearing of 0.1 eV and no search for lower electronic states. Each crystal's potential comes from a bulk run of its own. The plane waves fade out smoothly around 510 eV in r²SCAN, 390 eV in PBEsol and 570 eV in LAK. The conductance per area, G, is averaged over the electrons' energies at 300 K, with the atoms at rest, and is summed over 1,116 inequivalent k-points in r²SCAN, which the program refined. With G₁ and G₂ the perfect crystals' ballistic conductances, the specific resistance is 1/G − (1/G₁ + 1/G₂)/2, a formula that takes the arriving electrons' directions to be randomised. 1 fΩ m² is 10⁻¹⁵ Ω m². Those sizes and methods are of the cell with 2.94 guests per nm². The clean boundary has the same cutoffs, in its own repeat.", "structure_found_by": "The clean boundary is flat, ordered and at 0 K. 999 trials on interatomic potentials, ranked by the learned potential PET-MAD, proposed its forms, at the crystal's own composition. r²SCAN relaxed the best in a periodic bicrystal, whose boundaries are about 13 Å apart, and this is the lowest that ended soundly, or the simplest that ties with it. It was then set between two perfect crystals at r²SCAN's lattice, which were held at the offset of that bicrystal's grains, and r²SCAN relaxed the 18 Å between them again, in a slab with about 7 Å or more of each. At 1.47 guests per nm², a learned potential proposed the guest's sites, r²SCAN relaxed 5 of them, and the lowest sound one was taken. Each denser cell starts from that site in a smaller repeat, with no new search, so it needn't be the lowest form at its coverage, and whether it would form wasn't calculated. Every cell was relaxed as a bicrystal with guests at one of its two boundaries, whose grains could part and slide, and then between perfect crystals as the clean one was. The guests are an ordered array, and not a random one. The dilute guest had no moment over 0.1 μB, so no cell has spin.", "tests": "On 15 ordered grain boundaries in 11 conductors, 25 Å of each crystal in the slab changed the resistance by at most 0.5%. Relaxing a region about 10 Å thicker around each of those boundaries changed its resistance by at most 2%. As a second code, SIESTA with TBtrans repeated 200 of our smaller ordered boundaries in PBEsol, on the same structures and by the same formula. Of those, 95 had a guest, and 183 were drawn at random. It gave no result on 2 more. Our DFT code's whole resistance differed from SIESTA's by a median 1.3%, and by at most 20%. In seven null tests, in which the guest was the host's own atom in a shaken supercell, the resistance came within 1.5% of the clean boundary's, and our margin for a real change is twice that. Without the refined run, what the guests add in the main method moved by a median 0.2% of the clean boundary's resistance, and by at most 3%, in 51 cells of 19 cases. A null test at copper's coherent twin was then 3.6% off, so without that run the margin is 7% at a boundary that reflects under a tenth.", "lab_check": "We found no usable measurement of what a known amount of an impurity adds to a boundary's resistance. On elemental metals' clean boundaries this method missed its lab check, as in earlier studies, since real polycrystals resisted up to several times as much.", "the_dilute_site": {"about": "A negative energy favours the boundary over the guest's lowest such site in the bulk. In 20 tests, twice the area moved such an energy by about 0.04 eV on average (3 to 6% of the mean size), and by 0.2 eV at most. The lab check above isn't of these energies.", "sort": "in place of Ni", "distance_from_the_boundary's_plane_A": 0.01, "segregation_energy_eV": {"r²SCAN": -0.01, "PBEsol": -0.03, "RPBE": -0.02}}, "by_coverage": [{"guests_per_nm2": 1.47, "guests'_spacing_along_their_rows_and_between_those_A": [8.3, 8.2], "doubts": ["Some of these results are doubtful; see the notes after them."], "results": {"r²SCAN": {"specific_resistance_fOhm_m2": 1.15, "conductance_per_fOhm_m2": 0.3566, "perfect_crystal's_ballistic_conductance_per_fOhm_m2": 0.605, "percent_of_channels_reflected": 41.1, "program's_estimate_of_the_k_sum's_error_in_the_conductance_percent": 0.6}, "PBEsol": {"specific_resistance_fOhm_m2": 1.13, "conductance_per_fOhm_m2": 0.3631, "perfect_crystal's_ballistic_conductance_per_fOhm_m2": 0.617, "percent_of_channels_reflected": 41.2, "program's_estimate_of_the_k_sum's_error_in_the_conductance_percent": 0.6}, "LAK": {"specific_resistance_fOhm_m2": 1.16, "conductance_per_fOhm_m2": 0.3531, "perfect_crystal's_ballistic_conductance_per_fOhm_m2": 0.599, "percent_of_channels_reflected": 41.1, "program's_estimate_of_the_k_sum's_error_in_the_conductance_percent": 0.6}}, "clean_boundary's_specific_resistance_fOhm_m2": {"r²SCAN": 1.17, "PBEsol": 1.15, "LAK": 1.19}, "added_resistance_fOhm_m2": {"r²SCAN": -0.02, "PBEsol": -0.01, "LAK": -0.02}, "added_as_percent_of_the_clean": {"r²SCAN": -2, "PBEsol": -1, "LAK": -2}, "agreement": "The change is within our margin of 3% in every method.", "in_r²SCAN": {"guest's_neighbours_within_1.25_times_its_shortest_bonds_A": {"Si": [2.25, 2.26, 2.27, 2.3, 2.31, 2.36], "Ni": [2.62, 2.63, 2.68, 2.78]}, "widening_over_the_clean_boundary_A": -0.02, "grains'_slide_from_the_start_A": 0.0, "largest_change_in_a_distance_under_3.5_A_from_the_start_A": 0.01, "guest's_Bader_charge_e": -0.67}, "notes_on_the_results": {"doubts": ["In r²SCAN and PBEsol and LAK this cell or the clean one lacks the second, refined self-consistent run, so their difference is less sure."]}}, {"guests_per_nm2": 2.94, "guests'_spacing_along_their_rows_and_between_those_A": [5.6, 6.1], "doubts": ["Some of these results are doubtful; see the notes after them."], "results": {"r²SCAN": {"specific_resistance_fOhm_m2": 1.16, "conductance_per_fOhm_m2": 0.3552, "perfect_crystal's_ballistic_conductance_per_fOhm_m2": 0.605, "percent_of_channels_reflected": 41.3, "program's_estimate_of_the_k_sum's_error_in_the_conductance_percent": 0.6}, "PBEsol": {"specific_resistance_fOhm_m2": 1.14, "conductance_per_fOhm_m2": 0.362, "perfect_crystal's_ballistic_conductance_per_fOhm_m2": 0.617, "percent_of_channels_reflected": 41.3, "program's_estimate_of_the_k_sum's_error_in_the_conductance_percent": 0.6}, "LAK": {"specific_resistance_fOhm_m2": 1.17, "conductance_per_fOhm_m2": 0.3524, "perfect_crystal's_ballistic_conductance_per_fOhm_m2": 0.6, "percent_of_channels_reflected": 41.2, "program's_estimate_of_the_k_sum's_error_in_the_conductance_percent": 0.6}}, "clean_boundary's_specific_resistance_fOhm_m2": {"r²SCAN": 1.17, "PBEsol": 1.15, "LAK": 1.19}, "added_resistance_fOhm_m2": {"r²SCAN": -0.01, "PBEsol": -0.01, "LAK": -0.02}, "added_as_percent_of_the_clean": {"r²SCAN": -1, "PBEsol": -1, "LAK": -1}, "agreement": "The change is within our margin of 3% in every method.", "in_r²SCAN": {"guest's_neighbours_within_1.25_times_its_shortest_bonds_A": {"Si": [2.25, 2.26, 2.26, 2.29, 2.31, 2.35], "Ni": [2.61, 2.62, 2.68, 2.78]}, "widening_over_the_clean_boundary_A": -0.04, "grains'_slide_from_the_start_A": 0.02, "largest_change_in_a_distance_under_3.5_A_from_the_start_A": 0.05, "guest's_Bader_charge_e": -0.68}, "notes_on_the_results": {"doubts": ["In r²SCAN and PBEsol and LAK this cell or the clean one lacks the second, refined self-consistent run, so their difference is less sure."]}}], "the_boundary": {"about": "In r²SCAN, for the clean boundary in the periodic bicrystal. A bond joins unlike atoms within 2.94 Å. An atom is disturbed if its neighbours lie, as a root mean square, over a tenth of the shortest bond from their places in either grain.", "lattice_constants_A": [5.111, 3.345, 5.569], "energy_J_m2": 0.647, "excess_volume_A3_per_A2": -0.05, "repeat's_area_A2": 34.0, "the_boundary's_plane_is": "a glide plane", "disturbed_atoms_per_nm2": 35.3, "net_bonds_missing_per_nm2": 0.0, "shortest_distances_A": {"bicrystal": {"Ni–Ni": 2.6, "Ni–Si": 2.25, "Si–Si": 2.5}, "bulk": {"Ni–Ni": 2.64, "Ni–Si": 2.26, "Si–Si": 2.65}}}, "structure_at_2.94_guests_per_nm2": {"guest's_place_among_the_atoms_between_counted_from_0": 25, "repeat_in_the_plane_A": [[5.5689, 0.0, 0.0], [0.0, 6.1081, 0.0]], "lower_crystal": {"fills_the_heights_below_A": 3.464, "vectors_A": [[5.5689, 0.0, 0.0], [0.0, 6.1081, 0.0], [0.0, -1.8314, 2.7987]], "atoms_A": [["Ni", 8.011, 5.074, 5.584], ["Ni", 5.227, 6.231, 8.34], ["Ni", 5.907, 8.37, 9.739], ["Ni", 8.692, 7.213, 6.984], ["Si", 4.639, 5.806, 6.063], ["Si", 7.423, 5.499, 7.861], ["Si", 9.279, 7.638, 9.26], ["Si", 6.495, 7.945, 7.463]]}, "atoms_between_A": [["Si", 3.713, 5.201, 3.669], ["Ni", 0.343, 5.927, 4.143], ["Ni", 3.129, 2.947, 4.176], ["Si", 0.933, 3.678, 4.665], ["Si", 1.864, 1.228, 5.056], ["Ni", 5.23, 1.968, 5.531], ["Ni", 2.444, 5.081, 5.598], ["Si", 4.644, 5.81, 6.06], ["Si", 3.718, 3.368, 6.455], ["Ni", 0.339, 4.095, 6.954], ["Ni", 3.127, 1.11, 6.987], ["Si", 0.935, 1.841, 7.44], ["Si", 1.846, 5.517, 7.88], ["Ni", 5.228, 0.138, 8.322], ["Ni", 2.445, 3.259, 8.365], ["Si", 4.642, 4.01, 8.892], ["Si", 3.697, 1.54, 9.256], ["Ni", 0.333, 2.28, 9.679], ["Ni", 3.136, 5.42, 9.788], ["Si", 0.899, 6.104, 10.276], ["Si", 1.848, 3.717, 10.606], ["Ni", 2.407, 1.44, 11.185], ["Ni", 5.243, 4.355, 11.187], ["Si", 4.531, 2.192, 11.588], ["Si", 3.754, 5.848, 12.11], ["Co", 3.089, 3.671, 12.5], ["Ni", 0.32, 0.616, 12.514], ["Si", 0.996, 2.834, 12.916], ["Si", 1.759, 5.222, 13.456], ["Ni", 2.467, 1.292, 13.801], ["Ni", 5.181, 4.518, 13.825], ["Si", 4.627, 0.665, 14.431], ["Si", 3.664, 3.063, 14.701], ["Ni", 0.339, 2.377, 15.22], ["Ni", 3.11, 5.351, 15.352], ["Si", 0.895, 4.607, 15.765], ["Si", 1.847, 0.974, 16.115], ["Ni", 5.221, 0.218, 16.661], ["Ni", 2.438, 3.201, 16.68], ["Si", 4.62, 2.48, 17.128], ["Si", 3.712, 4.9, 17.58], ["Ni", 0.336, 4.174, 18.03], ["Ni", 3.118, 1.05, 18.053], ["Si", 0.932, 0.325, 18.561], ["Si", 1.858, 2.765, 18.948], ["Ni", 5.224, 2.037, 19.413], ["Ni", 2.439, 5.031, 19.486], ["Si", 4.642, 4.291, 19.96], ["Si", 3.713, 0.634, 20.347], ["Ni", 0.34, 6.01, 20.837], ["Ni", 3.121, 2.881, 20.871], ["Si", 0.923, 2.155, 21.344]], "upper_crystal": {"fills_the_heights_above_A": 21.55, "vectors_A": [[-5.5689, 0.0, 0.0], [0.0, -6.1081, 0.0], [0.0, 1.8314, 2.7987]], "atoms_A": [["Ni", -2.451, 1.047, 18.073], ["Ni", 0.334, -0.11, 20.829], ["Ni", -0.347, -2.248, 22.228], ["Ni", -3.131, -1.091, 19.472], ["Si", 0.921, 0.316, 18.552], ["Si", -1.863, 0.622, 20.35], ["Si", -3.719, -1.516, 21.749], ["Si", -0.935, -1.823, 19.951]]}}, "notes_on_the_results": {"doubts": ["In r²SCAN the guest hardly binds to this boundary, if at all, so it wouldn't gather there. Its site lies 0.0 Å from the plane."]}, "run_times": ["r²SCAN relaxation between two leads, in our DFT code (92 atoms): 12 s on one H200.", "r²SCAN relaxation of a bicrystal and its third vector, in our DFT code (144 atoms): 225 s on 32 vCPUs (AMD EPYC 9755).", "r²SCAN relaxation of a bicrystal and its third vector, in our DFT code (144 atoms): 10 s on one H200.", "r²SCAN relaxation between two leads, in our DFT code, 2 runs (92 to 184 atoms): 183 to 330 s each on 32 vCPUs (AMD EPYC, Intel Xeon).", "r²SCAN transmission in our DFT code, 3 runs (138 to 276 atoms): 119 to 394 s each on one H100.", "PBEsol transmission in our DFT code, 3 runs (138 to 276 atoms): 116 to 348 s each on one H100.", "LAK transmission in our DFT code, 2 runs (138 to 276 atoms): 202 to 1,052 s each on one H100.", "LAK transmission in our DFT code (138 atoms): 4,557 s on 32 vCPUs (Intel Xeon).", "r²SCAN relaxation of a bicrystal and its third vector, in our DFT code, 2 runs (72 atoms): 44 to 73 s each on 16 vCPUs (AMD EPYC)."]}